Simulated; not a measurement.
{"formula": "Hg(PF6)I", "space_group": "P1", "property": "band gap", "method": {"name": "HSE06, without phonons or spin–orbit coupling, but for the values that name the coupling", "program": "dft", "known_error": "In our tests on 150 semiconductors to which it gave 1 to 4 eV, HSE06 missed the measured gap by 0.3 eV on average, and was up to about 1 eV too narrow in ionic ones."}, "notes": ["The change that spin–orbit coupling makes to the gap is from HSE06 made self-consistent with it.", "In our tests on 16 gaps under 4 eV, HSE06 with the coupling was 0.2 eV narrower than measured on average, and it can be 1 eV narrower in an ionic crystal.", "Coordinates of k are in the reciprocal axes of the conventional cell."], "caution": "The crystal's structure or ground state is in some doubt; see the notes after the results.", "structure": {"cell": {"a": 4.76, "b": 5.181, "c": 6.275, "alpha": 92.76, "beta": 89.99, "gamma": 80.29}, "sites": [["Hg", "1a", 0, 0, 0], ["P", "1a", 0.982, 0.5623, 0.3641], ["I", "1a", 0.4863, 0.0781, 0.8111], ["F", "1a", 0.1112, 0.629, 0.5911], ["F", "1a", 0.1672, 0.2702, 0.3533], ["F", "1a", 0.2443, 0.6683, 0.2444], ["F", "1a", 0.7233, 0.4612, 0.4727], ["F", "1a", 0.8015, 0.859, 0.3579], ["F", "1a", 0.856, 0.5023, 0.1257]], "relaxed_in": "r²SCAN+rVV10", "starting_structure": "a calculated one from the Alexandria database"}, "values": {"band_gap_eV": 2.82, "gap_type": "indirect", "valence_top_at": "zone-boundary point k = (0.5, 0, 0)", "conduction_bottom_at": "Γ", "least_direct_gap_eV": 3.08, "least_direct_gap_at": "Γ", "band_gap_with_spin_orbit_eV": 2.73, "least_direct_gap_with_spin_orbit_eV": 2.97}, "ground_state": {"method": "r²SCAN+rVV10", "program": "dft", "energy_above_hull_meV_per_atom": 0, "band_gap_eV": 2.06, "band_gap_with_spin_orbit_eV": 2.0, "magnetic_order": "none"}, "notes_on_the_results": {"notes": ["The remaining notes are on the crystal's structure and ground state.", "The crystal's relaxation moved far from the starting structure."]}, "run_times": {"this_property": ["HSE06 single point with band energies, 2 runs (9 atoms): 7 s (32 k-points, bands at 2 k-points) and 28 s (60 k-points, bands at 6 k-points) on 16 vCPUs.", "HSE06+SOC single point with band energies (9 atoms, 32 k-points, bands at 2 k-points): 48 s on 16 vCPUs (AMD EPYC).", "Together these used 22 vCPU-minutes."]}}